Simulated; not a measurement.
{"formula": "BaSrZr2O6", "space_group": "Cmmm", "property": "dielectric response", "method": {"name": "r²SCAN perturbation theory, at 0 K", "program": "dft", "known_error": "In our tests against measurements, in r²SCAN, electronic permittivities under 5, in transition metals' compounds, were typically 10% off (4 crystals)."}, "notes": ["The indices and the reflectance, at normal incidence, hold well below the gap and above the vibrations, and the polarisability is by Clausius and Mossotti's relation. A single permittivity is a mean over directions, and the single index and the reflectance follow from the mean electronic permittivity. The principal indices are listed lowest first, and the birefringence is their spread.", "Tensors have x along a and y in the plane of a and b, and a Born tensor is that of the atom at its site's listed position, with a row for each direction of the field. An element's sites are numbered in the structure's order.", "The listed frequencies are harmonic, at Γ and transverse, with each degenerate set given once, and a negative one is imaginary. Stability away from Γ wasn't calculated.", "The remaining notes are on the crystal's structure and ground state.", "The gap in r²SCAN is typically 20 to 30% too narrow, by our tests."], "structure": {"cell": {"a": 8.279, "b": 8.332, "c": 4.196}, "sites": [["Ba", "2a", 0, 0, 0], ["Sr", "2b", 0.5, 0, 0], ["Zr", "4f", 0.25, 0.25, 0.5], ["O", "4e", 0.25, 0.25, 0], ["O", "4h", 0.2881, 0, 0.5], ["O", "4j", 0, 0.218, 0.5]], "relaxed_in": "r²SCAN", "starting_structure": "a calculated one from the Materials Project"}, "values": {"static_permittivity": null, "electronic_permittivity": 4.36, "ionic_permittivity": null, "refractive_index": 2.09, "principal_refractive_indices": [2.085, 2.086, 2.095], "birefringence": 0.01, "reflectance_below_the_gap": 0.124, "electronic_polarisability_Å3_per_formula_unit": 18.3, "static_permittivity_tensor": null, "electronic_permittivity_tensor": [[4.35, 0, 0], [0, 4.35, 0], [0, 0, 4.39]], "born_charges_e": [{"site": "Ba", "mean": 2.69, "tensor": [[2.45, 0, 0], [0, 2.84, 0], [0, 0, 2.8]]}, {"site": "Sr", "mean": 2.56, "tensor": [[2.67, 0, 0], [0, 2.41, 0], [0, 0, 2.62]]}, {"site": "Zr", "mean": 5.95, "tensor": [[6.0, 0.32, 0], [-0.13, 5.89, 0], [0, 0, 5.95]]}, {"site": "O1", "mean": -2.85, "tensor": [[-1.9, -0.16, 0], [-0.12, -1.92, 0], [0, 0, -4.73]]}, {"site": "O2", "mean": -2.82, "tensor": [[-1.91, 0, 0], [0, -4.63, 0], [0, 0, -1.93]]}, {"site": "O3", "mean": -2.9, "tensor": [[-4.74, 0, 0], [0, -1.96, 0], [0, 0, -2.01]]}], "infrared_active_frequencies_cm-1": [-28, 54, 73, 81, 116, 119, 160, 188, 195, 202, 202, 208, 229, 241, 351, 358, 501, 510, 512], "permittivity_that_each_adds": null, "other_optical_frequencies_cm-1": [145, 158, 274, 291, 416, 481, 556, 775], "highest_polar_longitudinal_frequency_cm-1": 717}, "ground_state": {"method": "r²SCAN", "program": "dft", "energy_above_hull_meV_per_atom": 22, "magnetic_order": "none"}, "notes_on_the_results": {"notes": ["The static permittivity is too unsure to count as a result. A vibration at Γ is imaginary, at 28i cm⁻¹, so in r²SCAN the crystal would distort, unless zero-point motion or heat holds it. The ions' response holds only at a minimum. Moving the atoms along the vibration at 28i cm⁻¹ would lower the space group to Amm2. From the electrons and the real vibrations alone, the static permittivity would be 95.6 along a, 34.0 along b and 53.1 along c, with a mean of 60.9. That leaves out a polar vibration that came out imaginary or at zero, so a real crystal's value may be far higher for a field along that vibration's dipole.", "The lowest optical vibration's kinetic energy is 69% Sr and 23% O, and the highest one's 100% O.", "By site, the lowest vibration's kinetic energy is 69% Sr and 13% O1.", "The structure's symmetry forbids piezoelectricity."]}, "run_times": {"this_property": ["r²SCAN DFPT Γ-point phonons, permittivity and Born charges with their ground state (10 atoms, 64 k-points, further k-points of its own for the field's response): 57 s on 4 vCPUs (Intel Xeon 6975P-C)."]}}